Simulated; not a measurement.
{"formula": "FeSi", "space_group": "P2_13", "property": "the elastic constants, and the bulk, shear and Young's moduli", "method": {"name": "small strains, starting from the crystal as relaxed in OFR2", "program": "VASP 6.6.1", "run_in": "OFR2", "as_run": ["VASP strained the relaxed crystal, in OFR2."], "in_general": "The cell is strained slightly along each independent direction, its atoms are relaxed, and the elastic constants are read from the stresses, in the ground state's own method and magnetic order. The moduli are Hill's means for a dense polycrystal at 0 K. They say how a perfect crystal gives at first, and nothing of when it yields or breaks. Our DFT code, VASP or ABINIT gives the forces and stresses, and our own scripts fit the constants to them. Outside our DFT code they also relax the atoms, and they correct VASP's stress for its cutoff."}, "notes": ["VASP strained the relaxed crystal, in OFR2."], "structure": {"cell": {"a": 4.404}, "sites": [["Fe", "4a", 0.1132, 0.1132, 0.1132], ["Si", "4a", 0.409, 0.409, 0.409]], "relaxed_in": "OFR2", "starting_structure": "a calculated one from the Materials Project"}, "values": {"bulk_modulus_in_GPa": 240, "shear_modulus_in_GPa": 158, "Young's_modulus_in_GPa": 390}, "notes_on_the_results": {"notes": ["Elastic constants in GPa (atoms relaxed under strains of about 1%): C₁₁ = 430, C₁₂ = 145, C₄₄ = 170.", "A polycrystal, by Hill's mean: bulk modulus 240 GPa, shear modulus 158 GPa, Young's modulus 390 GPa, Poisson's ratio 0.23."]}, "run_times": {"this_calculation": ["The learned potential PET-OMat, finite-difference Hessian to precondition DFT's relaxation, 2 runs (8 atoms): 10 to 11 s each on 4 vCPUs (AMD EPYC).", "VASP, OFR2 relaxation in a fixed cell for the elastic constants, 2 runs (8 atoms, 15×15×15 k-mesh, 3 steps): 14 to 18 min each on 32 vCPUs.", "Together these used 17 vCPU-hours."]}}